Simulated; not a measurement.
{"formula": "PtSnSe4", "space_group": "P2/m", "property": "Bader charges", "method": {"name": "r²SCAN+rVV10, with Bader's analysis of the density", "program": "our DFT code", "known_error": "In our tests on over 100 crystals, our DFT code's and VASP's mean charges of an element differed by 0.01 e in the median, and by about 0.3 e at most, in perchlorates, where our DFT code's match a calculation with all the electrons."}, "notes": ["Sites are numbered by element in the order of the structure's list, and are given only where an element's atoms differ by 0.05 e or more.", "A Bader charge is not an oxidation state: in a salt it's usually smaller, and in an alloy it also counts how the atoms share the space.", "Our own script averages the atoms' charges, and gives any maximum of the density on a bond between two like atoms of a non-metal or metalloid to those atoms.", "The values leave out spin–orbit coupling."], "caution": "The crystal's structure or ground state is in some doubt; see the notes after the results.", "structure": {"cell": {"a": 6.519, "b": 3.78, "c": 5.784, "beta": 91.2}, "sites": [["Pt", "1a", 0, 0, 0], ["Sn", "1e", 0.5, 0.5, 0], ["Se", "2m", 0.3171, 0, 0.2601], ["Se", "2n", 0.1432, 0.5, 0.763]], "relaxed_in": "r²SCAN+rVV10", "starting_structure": "a calculated one from the Open Quantum Materials Database"}, "values": {"mean_charges_e": {"Pt": 0.19, "Sn": 1.34, "Se": -0.38}, "charges_of_unlike_sites_e": {"Se1": -0.51, "Se2": -0.26}, "mean_basin_volumes_Å3": {"Pt": 17.8, "Sn": 16.8, "Se": 27.0}}, "ground_state": {"method": "r²SCAN+rVV10", "program": "our DFT code", "energy_above_hull_meV_per_atom": 13, "magnetic_order": "none"}, "notes_on_the_results": {"notes": ["The remaining notes are on the crystal's structure and ground state.", "The crystal's relaxation moved far from the starting structure.", "The crystal lies 13 meV per atom above another structure of this formula, one from our own calculations in space group P-1.", "At its size, the gap in r²SCAN+rVV10 is typically 20 to 40% too narrow, by our tests, and can be under half the real one."]}, "run_times": {"this_property": ["Our DFT code, r²SCAN+rVV10 single point with Bader charges (6 atoms, 280 k-points): 20 s on 4 vCPUs (AMD EPYC)."]}}